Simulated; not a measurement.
{"what": "The least recoil energy that knocks Br off a surface, as in sputtering and in the ion step of plasma atomic layer etching", "surface": "aminated monoclinic HfO₂(001), with 3.8 bridging NH₂ and 3.8 bridging OH per nm², then modified (NH₂ replaced by Br: 1 in the cell, or 0.9 per nm²)", "kick": "It's given to the Br atom, along the outward normal.", "series": "Other records change the material, its ending, the modifier, its coverage, the kicked atoms or the angle.", "method": "Born–Oppenheimer molecular dynamics in plane-wave PAW DFT, with r²SCAN in VASP, a cutoff of 400 eV and no dipole correction. It has Γ alone, Gaussian smearing of 0.08 eV, whose free energy it follows, and the PAW files Br, H, Hf_pv, N and O.", "search": "The kicked atoms are given one common velocity, and the rest start still, at 0 K. Velocity Verlet moves them on VASP's forces, with no thermostat and a time step that keeps each move under about 0.1 Å. As bonds stretch, the electrons are solved again from spin-polarised starts, and a lower state is taken. A trial near the threshold then goes back to about where that state became the lower. The energy that it still gains is added to the outward motion of the kicked atoms and their ligands. A trial ends once the leading atom has turned back, or has come clear, with whatever it carries, by 2.5 Å more than the covalent radii's sum and at least 4 Å, or by 0.8 Å less once it's over the whole slab and pulled by under 0.2 eV/Å. One that does neither in 1.6 ps or 700 steps, or that nears the slab's next image, counts as not leaving. One that is clear counts as leaving if it has energy to spare. That is its kinetic energy along the normal, less the binding that remains and the numerical drift of the total energy, of which a hot molecule, or one with atoms that weren't kicked, is charged only its rise's share. The binding comes from the slab and the fragment calculated apart, each neutral and as it stands. Kicks are tried until one that takes it off and one that doesn't lie within 6%. That assumes that a stronger kick never does less, which can fail where the atom runs into others or can take them with it. Where that seemed likely, a weaker kick was tried too.", "limits": "This is one site and one direction, and counts only the first flight. What leaves is taken to be neutral, and the electrons stay in their lowest state that was found. Their total spin is free to change, which a real flight may be too quick for, and would then cost more. There are no vibrations, which would spread the threshold, and no spin–orbit coupling, which would lower it for a heavy open-shell atom. It isn't the ion energy at which sputtering begins, since an ion passes on only part of its energy, and that has to be turned outwards.", "check_against_measurements": "Three thresholds in r²SCAN were checked against electron-beam damage. A threshold's largest part is the energy to free an atom, which was checked by 24 elements' cohesive energies, without zero-point or spin–orbit terms. In r²SCAN those are a mean of 0.36 eV (6%) off, and the differences between elements 0.51 eV (25%), of which 94% have the right sign. The three thresholds meet the marks that were set beforehand, and those differences miss theirs, of 20%. Neither check has a surface of this sort, so it's unchecked.", "slab": "Hf₃₂BrH₂₂N₇O₆₄, over 106 Å². The slab was cut from the bulk crystal, with 4 trilayers, of which the lowest is held. NH₃ was split on it, at places that were sought with the learned potential PET-MAD and ranked in r²SCAN+rVV10. Its back has the same ending, which is held too. The modified layer is the lowest, in r²SCAN+rVV10 in our DFT code, of those that learned potentials proposed after 5,330 trial structures. A plasma leaves a layer that is less ordered, and often thicker. A search found a rearranged form of the unmodified surface that r²SCAN+rVV10 puts 0.52 eV a cell lower, which wasn't used. Its lattice is r²SCAN+rVV10's, from our DFT code. Its free atoms were relaxed in r²SCAN in VASP, to a largest force of 0.02 eV/Å.", "threshold_in_r²SCAN": {"eV": 5.82, "between_eV": [5.604, 5.912], "found": "where the spare energy vanishes, by interpolation", "the_Br_leaves_just_above_it_as": "Br", "ratio_to_the_frozen_removal_energy": 1.16}, "doubts": ["Some of these results are doubtful; see the notes after them."], "the_kicked_atoms": {"about": "In r²SCAN, before the kick. Bonds are judged by distance, up to 1.25 times the covalent radii's sum, but none is counted between a compound's cations, and only one for an H on a non-metal. Bader's charges scatter by about 0.1 e between like atoms.", "kicked_mass_Da": 79.9, "depth_of_the_Br_under_the_highest_atom_Å": 0.19, "bonds_to_the_rest_Å": {"Br–Hf": [2.75]}, "Bader_charges_e": {"the_kicked_Br": -0.71, "mean_of_the_atoms_that_hold_it": {"Hf": 2.56}}, "the_slab's_gap_on_these_k_points_eV": 4.36}, "frozen_removal_energy": {"about": "The energy to take the kicked atoms far away with every atom frozen, theirs and the slab's, as single points on the r²SCAN structure. The slab and the free atoms are each neutral, and each the lowest that a few starting spins led to. The other methods start from r²SCAN's electronic states, and only rVV10 has long-range dispersion. Nothing relaxes, so it's more than a desorption energy.", "eV": {"r²SCAN": 5.04, "r²SCAN+rVV10": 5.16, "PBEsol": 5.1, "RPBE": 4.52, "HSE06": 4.9}, "the_methods": "agree that it costs energy", "spread_eV": 0.64, "spread_%_of_r²SCAN's": 12.7, "moments_in_r²SCAN_μB": {"free Br": 1, "the slab that is left": 1.0}}, "trials_in_r²SCAN": [{"kick_eV": 5.604, "outcome": "Br comes clear, but would fall back", "after_fs": 106, "steps_calculated": 71, "highest_rise_Å": 3.27, "kinetic_energy_along_the_normal_eV": 2.73, "binding_that_remains_eV": 2.87, "spare_eV": -0.22, "drift_of_the_total_energy_%_of_the_kick": 1.3}, {"kick_eV": 5.912, "outcome": "Br leaves", "after_fs": 102, "steps_calculated": 68, "highest_rise_Å": 3.26, "kinetic_energy_along_the_normal_eV": 3.04, "binding_that_remains_eV": 2.87, "spare_eV": 0.09, "drift_of_the_total_energy_%_of_the_kick": 1.3}, {"kick_eV": 6.237, "outcome": "Br leaves", "after_fs": 97, "steps_calculated": 65, "highest_rise_Å": 3.23, "kinetic_energy_along_the_normal_eV": 3.38, "binding_that_remains_eV": 2.88, "spare_eV": 0.42, "drift_of_the_total_energy_%_of_the_kick": 1.2}, {"kick_eV": 7.352, "outcome": "Br leaves", "after_fs": 85, "steps_calculated": 57, "highest_rise_Å": 3.17, "kinetic_energy_along_the_normal_eV": 4.52, "binding_that_remains_eV": 2.88, "spare_eV": 1.56, "drift_of_the_total_energy_%_of_the_kick": 1.0}], "the_slowest_flight_that_left": {"about": "In r²SCAN, after the kick of 5.912 eV. The rise, the kinetic energy and the pull are along the normal, for the centre of mass of the kicked atoms with any ligands that hung on them, less any that have broken away. Their moment is that within the PAW spheres, which hold only part of it.", "columns": ["fs", "rise_Å", "kinetic_energy_eV", "the_cell's_potential_energy_eV", "pull_back_eV_per_Å", "moment_μB"], "rows": [[14.8, 0.55, 5.47, 0.43, 1.19, 0.0], [28.3, 1.03, 4.88, 0.96, 1.16, 0.0], [43.3, 1.53, 4.35, 1.45, 0.96, 0.0], [58.3, 2.0, 3.92, 1.87, 0.86, 0.0], [76.3, 2.54, 3.5, 2.31, 0.71, 0.0], [92.8, 3.01, 3.19, 2.63, 0.62, 0.0]], "hardest_pull_eV_per_Å": 1.25, "at_a_rise_of_Å": 0.71, "as_Br_comes_clear": {"angle_from_the_normal_deg": 4, "kinetic_energy_of_its_sideways_motion_eV": 0.01, "kinetic_energy_of_the_slab_eV": 0.14, "largest_move_of_an_atom_of_the_slab_Å": 0.64}}, "least_energy_of_a_particle_that_could_give_the_kick": {"about": "By the kinematics of one elastic head-on collision, from the r²SCAN threshold. They hold only for one direct hit from behind the atom, as by an electron that has crossed a thin foil, and aren't thresholds for a plasma's ions.", "an_ion_eV": {"He": 32.0, "Ne": 9.04, "Ar": 6.55, "Kr": 5.82, "Xe": 6.19}, "an_electron_keV": 180.0}, "tests_of_the_method": {"The frozen removal energy in r²SCAN on a shifted 2×2 mesh": {"eV": 5.07, "difference_eV": 0.03, "difference_%": 0.6}, "The frozen removal energy in r²SCAN with harder or semicore PAW files at 600 eV": {"eV": 5.04, "difference_eV": 0.01, "difference_%": 0.1}}, "structure": {"about": "In Å, with atoms counted from 0.", "cell": [[10.179, 0.0, 0.0], [0.0, 10.368, 0.0], [0.0, 0.0, 27.0]], "symbols": ["H", "H", "H", "H", "H", "H", "H", "H", "N", "N", "N", "N", "O", "O", "O", "O", "H", "H", "H", "H", "O", "O", "O", "O", "Hf", "Hf", "Hf", "Hf", "Hf", "Hf", "Hf", "Hf", "O", "O", "O", "O", "O", "O", "O", "O", "O", "O", "O", "O", "Hf", "Hf", "Hf", "Hf", "O", "O", "O", "O", "O", "O", "O", "O", "Hf", "Hf", "Hf", "Hf", "O", "O", "O", "O", "O", "O", "O", "O", "Hf", "Hf", "Hf", "Hf", "O", "O", "O", "O", "H", "O", "O", "O", "O", "Hf", "Hf", "Hf", "Hf", "O", "O", "O", "O", "O", "O", "O", "O", "Hf", "Hf", "Hf", "Hf", "O", "O", "O", "O", "O", "O", "O", "O", "Hf", "Hf", "Hf", "Hf", "O", "O", "O", "O", "H", "N", "H", "N", "N", "H", "H", "H", "H", "H", "Br", "H", "H"], "positions": [[9.374, 1.047, 2.0], [4.287, 6.232, 2.0], [9.374, 6.232, 2.001], [4.284, 1.05, 2.001], [3.101, 7.232, 2.486], [8.188, 2.046, 2.488], [8.187, 7.23, 2.488], [3.098, 2.048, 2.49], [3.769, 6.544, 2.813], [8.857, 1.359, 2.814], [8.856, 6.543, 2.814], [3.767, 1.36, 2.815], [9.518, 9.146, 3.258], [4.428, 9.146, 3.258], [4.429, 3.962, 3.258], [9.518, 3.962, 3.258], [0.519, 5.203, 3.366], [5.608, 0.019, 3.366], [0.518, 0.019, 3.366], [5.607, 5.203, 3.37], [1.146, 5.924, 3.638], [1.145, 0.739, 3.639], [6.234, 0.739, 3.64], [6.234, 5.924, 3.642], [2.993, 4.974, 4.156], [8.082, 4.974, 4.157], [8.082, 10.158, 4.157], [2.992, 10.158, 4.157], [10.161, 2.412, 4.382], [5.071, 7.597, 4.382], [5.071, 2.412, 4.382], [10.16, 7.596, 4.382], [1.775, 3.385, 4.637], [1.775, 8.568, 4.637], [6.864, 8.569, 4.637], [6.864, 3.384, 4.637], [3.574, 6.424, 5.47], [8.664, 1.239, 5.47], [8.663, 6.423, 5.471], [3.574, 1.24, 5.471], [4.027, 9.078, 5.789], [9.122, 9.082, 5.779], [5.873, 1.692, 6.312], [0.79, 1.684, 6.299], [7.547, 2.774, 6.654], [2.447, 7.97, 6.655], [4.71, 5.408, 7.099], [9.798, 0.235, 7.102], [6.424, 4.306, 7.35], [1.304, 4.283, 7.371], [3.14, 6.534, 8.043], [8.238, 1.35, 8.045], [8.719, 9.052, 8.358], [3.604, 3.85, 8.345], [0.393, 0.939, 8.954], [5.46, 0.878, 8.965], [2.066, 4.973, 9.268], [7.156, 10.141, 9.273], [4.245, 2.35, 9.691], [9.353, 7.557, 9.678], [5.97, 3.442, 9.964], [0.879, 3.549, 10.079], [2.753, 6.371, 10.642], [7.83, 6.419, 10.588], [8.298, 9.114, 11.005], [3.219, 3.876, 10.962], [5.086, 6.842, 11.58], [10.208, 1.696, 11.619], [6.687, 2.771, 11.888], [1.562, 2.994, 12.025], [8.96, 0.289, 12.277], [4.012, 0.121, 12.277], [5.632, 4.285, 12.673], [0.46, 9.484, 12.695], [2.692, 6.869, 13.185], [7.809, 1.723, 13.163], [2.999, 7.331, 13.986], [4.03, 14.265, 5.776], [9.117, 14.262, 5.783], [5.874, 6.876, 6.312], [0.791, 6.865, 6.298], [7.544, 7.967, 6.645], [2.454, 13.151, 6.645], [4.715, 10.591, 7.105], [9.794, 5.413, 7.101], [6.431, 9.503, 7.34], [1.32, 9.49, 7.362], [3.138, 11.713, 8.036], [8.229, 6.535, 8.038], [8.719, 14.233, 8.384], [3.609, 9.047, 8.393], [0.388, 6.115, 8.931], [5.439, 6.048, 8.965], [2.071, 10.175, 9.284], [7.135, 15.304, 9.276], [4.262, 7.534, 9.715], [9.392, 12.76, 9.734], [5.993, 8.621, 9.921], [0.893, 8.682, 9.999], [2.81, 11.544, 10.622], [7.859, 11.606, 10.61], [8.24, 14.298, 11.027], [3.215, 9.045, 11.087], [5.062, 12.022, 11.603], [10.166, 6.832, 11.546], [6.704, 7.964, 11.854], [1.497, 8.065, 11.892], [8.893, 5.466, 12.276], [3.952, 5.295, 12.234], [5.741, 9.524, 12.582], [0.327, 14.703, 12.72], [2.533, 11.786, 13.136], [7.795, 6.928, 13.167], [8.747, 15.11, 15.001], [8.17, 14.772, 14.232], [8.241, 3.377, 14.195], [2.856, 4.107, 13.67], [8.319, 9.576, 14.239], [8.301, -1.82, 14.139], [7.201, 15.032, 14.417], [2.215, 4.583, 14.297], [3.415, 3.445, 14.201], [2.334, 11.546, 14.052], [3.557, -0.833, 14.81], [7.39, 9.891, 14.52], [8.981, 9.803, 14.98]], "held_atoms": [0, 1, 2, 3, 4, 5, 6, 7, 8, 9, 10, 11, 12, 13, 14, 15, 16, 17, 18, 19, 20, 21, 22, 23, 24, 25, 26, 27, 28, 29, 30, 31, 32, 33, 34, 35, 36, 37, 38, 39], "kicked_atoms": [123], "direction_of_the_kick": [0, 0, 1], "moves_of_over_0.2_Å_by_the_end_of_the_trial_at_5.912_eV": {"H 76": [-0.11, -0.16, 0.18], "O 109": [-0.26, -0.2, 0.22], "O 111": [0.29, -0.36, 0.39], "H 122": [0.42, -0.22, 0.44], "Br 123": [-0.04, 0.08, 3.26]}}, "notes_on_the_results": {"doubts": ["At 5.912 eV, Br came clear with no moment, though it has an odd number of electrons when neutral. So it's probably an ion there, and the binding that remains, 2.87 eV (49% of the kick), includes the cost of making it neutral. As an ion, it may leave after a weaker kick."]}, "run_times": ["r²SCAN relaxation in VASP (126 atoms): 551 s on 32 vCPUs (Intel Xeon).", "single point in VASP (r²SCAN), 10 runs (125 to 126 atoms): 116 to 1,045 s each on 32 vCPUs (AMD EPYC, Intel Xeon).", "single points of a free atom or molecule in VASP, in several spin states (r²SCAN), 2 runs (1 atoms): 54 to 69 s each on 16 vCPUs (AMD EPYC).", "a leg of a r²SCAN trajectory in VASP, 5 runs (126 atoms): 1,506 to 4,553 s each on 32 vCPUs (AMD EPYC, Intel Xeon).", "single points in VASP (r²SCAN, r²SCAN+rVV10, PBEsol, RPBE), 2 runs (125 to 126 atoms): 266 to 372 s each on 32 vCPUs (AMD EPYC).", "single points of a free atom or molecule in VASP, in several spin states (r²SCAN, r²SCAN+rVV10, PBEsol, RPBE) (1 atoms): 83 s on 16 vCPUs (AMD EPYC).", "r²SCAN single point in VASP, with Bader's charges by critic2 (126 atoms): 292 s on 32 vCPUs (AMD EPYC).", "single points in VASP (r²SCAN, HSE06), 2 runs (125 to 126 atoms): 789 to 1,420 s each on 32 vCPUs (AMD EPYC).", "single points of a free atom or molecule in VASP, in several spin states (r²SCAN, HSE06) (1 atoms): 62 s on 16 vCPUs (Intel Xeon)."]}